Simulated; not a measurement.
{"material": "monolayer h-BN on Pt₃Sn(111)", "family": "monolayer boron nitride on conductors", "design": {"channel": "h-BN", "contact": "Pt3Sn", "face": null}, "system": "monolayer h-BN on Pt₃Sn(111)", "channel": "h-BN", "contact": "Pt₃Sn", "contact_structure": "L1₂", "contact_face": "(111)", "method": "One unstrained sheet on a slab of the contact, relaxed in r²SCAN+rVV10 by our DFT code, with 0.1 eV of Gaussian smearing, from a structure that the learned potential PET-MAD had chosen and relaxed. The free sheet's HSE06 band edges, with spin–orbit shifts from r²SCAN in VASP, are placed by the electrostatic potential at the sheet's innermost atoms. The values are the cells' weighted mean.", "check_against_measurements": {"summary": "Against published spectra on nine clean conductors (graphite, and faces of Cu, Ni, Pt, Ir, Rh and Ru, such as those of Fernandez et al.), the hole barriers were all too low, by 0.49 eV on average. The change from one contact to another was 0.40 eV off (root mean square), against 0.93 for predicting no change, or 0.39 against 0.52 without Ni. Rh counts at the upper of its two bands, and Ru at an upper band that was read by eye from a figure of Brugger et al. (2008). With the value that they state, the change is 1.14 eV off, against 1.44. A tenth measured contact gave no result. The other properties, the metallic compounds and the layered conductors but graphite weren't compared. These figures are from single relaxations, with no second start close to the contact.", "properties": {"hole barrier": {"bar": "missed, with an error in a change of 1.14 eV if Ru counts at its source's own value, against a bar of 0.40 and 1.44 for predicting no change, though the least resolved change rests on the 0.40 eV that its upper band gives", "least_change_taken_as_resolved": "0.4 eV"}}}, "known_limit": "A grown sheet's large moiré, with its tightly and loosely bound regions, isn't represented. Free h-BN's calculated conduction edge lies at Γ and near the vacuum level, so it is probably a diffuse state outside the sheet, which a contact would move. It was shifted rigidly all the same. The barrier to the sheet's own band at K is about 0.5 eV higher.", "limits": "This is an ideal, clean and static contact to an undoped sheet, unlike a metal that is evaporated straight onto one. The free sheet's edges are moved rigidly, which leaves out the contact's screening of the gap and the mixing of their states. Barriers read from transistors can be far lower. Only pure Fe, Co and Ni have spin, and no charge density wave is looked for, though a contact's free top layer can relax into one. The sheet can shift one thin slab's work function by up to about 0.3 eV.", "definitions": "The electron barrier is the sheet's conduction edge less the Fermi level, and the hole barrier the Fermi level less its valence edge. The spacing is between the two facing planes of atoms. The work of separation parts the two without letting either relax.", "free_sheet": {"structure": "honeycomb", "lattice_A": [2.499, 2.499], "ionisation_energy_eV": 6.576, "electron_affinity_eV": 0.955}, "values": {"electron_barrier_eV": 3.595, "hole_barrier_eV": 2.026, "work_function_of_slab_underside_eV": 5.244, "vacuum_level_change_on_adding_sheet_eV": -0.601, "rigid_work_of_separation_J_per_m2": 0.4, "spacing_between_outer_planes_A": 3.472}, "cells": [{"contact_thickness": "4 planes", "contact_strains": [0.01, 0.01], "area_A2": 113.61, "weight": 0.5, "values": {"electron_barrier_eV": 3.574, "hole_barrier_eV": 2.047, "work_function_of_slab_underside_eV": 5.224, "vacuum_level_change_on_adding_sheet_eV": -0.601, "rigid_work_of_separation_J_per_m2": 0.402, "spacing_between_outer_planes_A": 3.464}, "largest_force_eV_per_A": 0.032, "structure_from_learned_potential": {"cell_A": [[-3.749, 10.823, 0.0], [-7.498, -8.658, 0.0], [0.0, 0.0, 24.568]], "symbols": ["B", "N", "B", "N", "B", "N", "B", "N", "B", "N", "B", "N", "B", "N", "B", "N", "B", "N", "B", "N", "B", "N", "B", "N", "B", "N", "B", "N", "B", "N", "B", "N", "B", "N", "B", "N", "B", "N", "B", "N", "B", "N", "Pt", "Pt", "Pt", "Pt", "Pt", "Pt", "Pt", "Pt", "Pt", "Pt", "Pt", "Pt", "Sn", "Sn", "Sn", "Sn", "Pt", "Pt", "Pt", "Pt", "Pt", "Pt", "Pt", "Pt", "Pt", "Pt", "Pt", "Pt", "Sn", "Sn", "Sn", "Sn", "Pt", "Pt", "Pt", "Pt", "Pt", "Pt", "Pt", "Pt", "Pt", "Pt", "Pt", "Pt", "Sn", "Sn", "Sn", "Sn", "Pt", "Pt", "Pt", "Pt", "Pt", "Pt", "Pt", "Pt", "Pt", "Pt", "Pt", "Pt", "Sn", "Sn", "Sn", "Sn"], "positions_A": [[-15.344, -8.981, 17.492], [-15.346, -7.538, 17.478], [-16.597, -6.815, 17.502], [-16.595, -5.372, 17.504], [-17.845, -4.651, 17.507], [-17.844, -3.208, 17.51], [-19.092, -2.484, 17.513], [-19.093, -1.043, 17.52], [-14.097, -6.817, 17.454], [-14.096, -5.372, 17.465], [-15.349, -4.65, 17.486], [-15.345, -3.208, 17.496], [-16.595, -2.488, 17.497], [-16.594, -1.045, 17.516], [-17.843, -0.323, 17.506], [-17.843, 1.121, 17.494], [-12.843, -4.65, 17.468], [-12.844, -3.209, 17.489], [-14.094, -2.487, 17.498], [-14.094, -1.045, 17.532], [-15.343, -0.326, 17.523], [-15.345, 1.118, 17.511], [-16.594, 1.842, 17.485], [-16.595, 3.286, 17.459], [-11.594, -2.486, 17.503], [-11.596, -1.045, 17.551], [-12.845, -0.324, 17.534], [-12.844, 1.12, 17.533], [-14.094, 1.84, 17.505], [-14.095, 3.284, 17.496], [-15.344, 4.006, 17.458], [-15.343, 5.451, 17.463], [-9.094, -2.486, 17.51], [-9.094, -1.044, 17.536], [-10.345, -0.322, 17.568], [-10.346, 1.123, 17.551], [-11.595, 1.842, 17.531], [-11.598, 3.286, 17.523], [-12.846, 4.006, 17.51], [-12.845, 5.451, 17.507], [-14.094, 6.174, 17.476], [-14.094, 7.616, 17.494], [-1.879, 5.41, 13.982], [-5.62, 1.071, 13.984], [0.003, -0.006, 13.976], [-3.75, -4.338, 13.979], [-6.554, -3.789, 13.977], [-2.797, 0.545, 13.984], [-8.425, 1.613, 13.984], [-4.681, 5.951, 13.984], [-7.499, -1.084, 13.979], [-3.757, 3.252, 13.983], [-9.374, 4.328, 13.979], [-5.626, 8.662, 13.98], [-0.934, 2.712, 14.153], [-4.68, -1.624, 14.153], [-2.811, 8.113, 14.158], [-6.564, 3.779, 14.152], [-8.748, 0.0, 11.72], [-4.999, 4.329, 11.72], [-6.873, -5.411, 11.72], [-3.124, -1.082, 11.72], [-5.936, -0.541, 11.72], [-2.187, 3.788, 11.72], [-7.811, 4.87, 11.72], [-4.062, 9.199, 11.72], [-6.873, 2.165, 11.72], [-3.124, 6.494, 11.72], [-4.999, -3.247, 11.72], [-1.25, 1.082, 11.72], [-7.811, -2.706, 11.788], [-4.062, 1.623, 11.788], [-9.685, 2.706, 11.788], [-5.936, 7.035, 11.788], [-8.123, 3.247, 9.467], [-4.374, 7.576, 9.467], [-6.249, -2.165, 9.467], [-2.499, 2.165, 9.467], [-5.311, 2.706, 9.467], [-9.06, -1.623, 9.467], [-3.437, -2.706, 9.467], [-7.186, -7.035, 9.467], [-6.249, 5.411, 9.467], [-9.998, 1.082, 9.467], [-4.374, 0.0, 9.467], [-8.123, -4.329, 9.467], [-7.186, 0.541, 9.432], [-3.437, 4.87, 9.432], [-5.311, -4.87, 9.432], [-1.562, -0.541, 9.432], [-3.749, -4.329, 7.221], [0.0, 0.0, 7.221], [-5.624, 1.082, 7.221], [-1.875, 5.411, 7.221], [-4.686, 5.953, 7.221], [-8.436, 1.623, 7.221], [-2.812, 0.541, 7.221], [-6.561, -3.788, 7.221], [-1.875, -2.165, 7.221], [-5.624, -6.494, 7.221], [-3.749, 3.247, 7.221], [-7.498, -1.082, 7.221], [-6.561, 3.788, 7.0], [-2.812, 8.117, 7.0], [-4.686, -1.623, 7.0], [-0.937, 2.706, 7.0]]}, "structure_after_dft": {"cell_A": [[-3.749, 10.823, 0.0], [-7.498, -8.658, 0.0], [0.0, 0.0, 24.568]], "symbols": ["B", "N", "B", "N", "B", "N", "B", "N", "B", "N", "B", "N", "B", "N", "B", "N", "B", "N", "B", "N", "B", "N", "B", "N", "B", "N", "B", "N", "B", "N", "B", "N", "B", "N", "B", "N", "B", "N", "B", "N", "B", "N", "Pt", "Pt", "Pt", "Pt", "Pt", "Pt", "Pt", "Pt", "Pt", "Pt", "Pt", "Pt", "Sn", "Sn", "Sn", "Sn", "Pt", "Pt", "Pt", "Pt", "Pt", "Pt", "Pt", "Pt", "Pt", "Pt", "Pt", "Pt", "Sn", "Sn", "Sn", "Sn", "Pt", "Pt", "Pt", "Pt", "Pt", "Pt", "Pt", "Pt", "Pt", "Pt", "Pt", "Pt", "Sn", "Sn", "Sn", "Sn", "Pt", "Pt", "Pt", "Pt", "Pt", "Pt", "Pt", "Pt", "Pt", "Pt", "Pt", "Pt", "Sn", "Sn", "Sn", "Sn"], "positions_A": [[-15.344, -8.98, 17.487], [-15.345, -7.536, 17.472], [-16.594, -6.814, 17.498], [-16.594, -5.372, 17.526], [-17.843, -4.651, 17.518], [-17.843, -3.208, 17.525], [-19.09, -2.484, 17.52], [-19.093, -1.044, 17.543], [-14.095, -6.817, 17.447], [-14.094, -5.37, 17.446], [-15.348, -4.649, 17.494], [-15.344, -3.208, 17.51], [-16.594, -2.486, 17.513], [-16.594, -1.043, 17.526], [-17.845, -0.323, 17.518], [-17.844, 1.121, 17.499], [-12.841, -4.649, 17.467], [-12.844, -3.208, 17.5], [-14.094, -2.486, 17.507], [-14.094, -1.044, 17.538], [-15.343, -0.326, 17.52], [-15.345, 1.119, 17.482], [-16.596, 1.843, 17.476], [-16.594, 3.286, 17.456], [-11.594, -2.486, 17.496], [-11.594, -1.043, 17.53], [-12.845, -0.323, 17.509], [-12.845, 1.12, 17.495], [-14.093, 1.842, 17.473], [-14.095, 3.284, 17.48], [-15.344, 4.006, 17.449], [-15.343, 5.45, 17.458], [-9.093, -2.487, 17.509], [-9.096, -1.043, 17.522], [-10.345, -0.321, 17.536], [-10.345, 1.121, 17.532], [-11.595, 1.842, 17.503], [-11.595, 3.286, 17.518], [-12.845, 4.004, 17.498], [-12.843, 5.449, 17.488], [-14.094, 6.173, 17.467], [-14.093, 7.615, 17.49], [-1.864, 5.421, 14.001], [-5.61, 1.081, 14.002], [0.012, 0.002, 14.001], [-3.738, -4.331, 14.0], [-6.57, -3.782, 14.0], [-2.813, 0.554, 14.001], [-8.444, 1.626, 14.002], [-4.698, 5.959, 14.001], [-7.494, -1.097, 14.0], [-3.757, 3.24, 14.001], [-9.376, 4.314, 14.001], [-5.628, 8.646, 14.001], [-0.939, 2.714, 14.135], [-4.678, -1.626, 14.136], [-2.813, 8.116, 14.131], [-6.568, 3.78, 14.139], [-8.748, 0.0, 11.732], [-4.999, 4.329, 11.732], [-6.873, -5.411, 11.732], [-3.124, -1.082, 11.732], [-5.936, -0.541, 11.732], [-2.187, 3.788, 11.732], [-7.811, 4.87, 11.732], [-4.062, 9.199, 11.732], [-6.873, 2.165, 11.732], [-3.124, 6.494, 11.732], [-4.999, -3.247, 11.732], [-1.25, 1.082, 11.732], [-7.811, -2.706, 11.789], [-4.062, 1.623, 11.789], [-9.685, 2.706, 11.789], [-5.936, 7.035, 11.789], [-8.123, 3.247, 9.475], [-4.374, 7.576, 9.475], [-6.249, -2.165, 9.475], [-2.499, 2.165, 9.475], [-5.311, 2.706, 9.475], [-9.06, -1.623, 9.475], [-3.437, -2.706, 9.475], [-7.186, -7.035, 9.475], [-6.249, 5.411, 9.475], [-9.998, 1.082, 9.475], [-4.374, 0.0, 9.475], [-8.123, -4.329, 9.475], [-7.186, 0.541, 9.411], [-3.437, 4.87, 9.411], [-5.311, -4.87, 9.411], [-1.562, -0.541, 9.411], [-3.749, -4.329, 7.217], [0.0, 0.0, 7.217], [-5.624, 1.082, 7.217], [-1.875, 5.411, 7.217], [-4.686, 5.953, 7.217], [-8.436, 1.623, 7.217], [-2.812, 0.541, 7.217], [-6.561, -3.788, 7.217], [-1.875, -2.165, 7.217], [-5.624, -6.494, 7.217], [-3.749, 3.247, 7.217], [-7.498, -1.082, 7.217], [-6.561, 3.788, 7.02], [-2.812, 8.117, 7.02], [-4.686, -1.623, 7.02], [-0.937, 2.706, 7.02]]}}, {"contact_thickness": "5 planes", "contact_strains": [0.01, 0.01], "area_A2": 113.61, "weight": 0.5, "values": {"electron_barrier_eV": 3.616, "hole_barrier_eV": 2.005, "work_function_of_slab_underside_eV": 5.265, "vacuum_level_change_on_adding_sheet_eV": -0.601, "rigid_work_of_separation_J_per_m2": 0.398, "spacing_between_outer_planes_A": 3.48}, "largest_force_eV_per_A": 0.023, "structure_from_learned_potential": {"cell_A": [[-3.749, 10.823, 0.0], [-7.498, -8.658, 0.0], [0.0, 0.0, 26.88]], "symbols": ["B", "N", "B", "N", "B", "N", "B", "N", "B", "N", "B", "N", "B", "N", "B", "N", "B", "N", "B", "N", "B", "N", "B", "N", "B", "N", "B", "N", "B", "N", "B", "N", "B", "N", "B", "N", "B", "N", "B", "N", "B", "N", "Pt", "Pt", "Pt", "Pt", "Pt", "Pt", "Pt", "Pt", "Pt", "Pt", "Pt", "Pt", "Sn", "Sn", "Sn", "Sn", "Pt", "Pt", "Pt", "Pt", "Pt", "Pt", "Pt", "Pt", "Pt", "Pt", "Pt", "Pt", "Sn", "Sn", "Sn", "Sn", "Pt", "Pt", "Pt", "Pt", "Pt", "Pt", "Pt", "Pt", "Pt", "Pt", "Pt", "Pt", "Sn", "Sn", "Sn", "Sn", "Pt", "Pt", "Pt", "Pt", "Pt", "Pt", "Pt", "Pt", "Pt", "Pt", "Pt", "Pt", "Sn", "Sn", "Sn", "Sn", "Pt", "Pt", "Pt", "Pt", "Pt", "Pt", "Pt", "Pt", "Pt", "Pt", "Pt", "Pt", "Sn", "Sn", "Sn", "Sn"], "positions_A": [[-10.303, -0.331, 19.88], [-10.304, 1.114, 19.863], [-11.554, 1.834, 19.84], [-11.556, 3.278, 19.835], [-12.805, 3.998, 19.821], [-12.803, 5.442, 19.813], [-14.052, 6.166, 19.781], [-14.052, 7.608, 19.799], [-9.057, 1.835, 19.809], [-9.056, 3.278, 19.811], [-10.306, 3.999, 19.818], [-10.305, 5.442, 19.821], [-11.552, 6.166, 19.819], [-11.553, 7.607, 19.822], [-12.802, 8.329, 19.814], [-12.801, 9.771, 19.846], [-7.809, 4.0, 19.794], [-7.806, 5.442, 19.804], [-9.055, 6.162, 19.807], [-9.054, 7.605, 19.826], [-10.304, 8.328, 19.814], [-10.303, 9.772, 19.805], [-11.554, 10.492, 19.802], [-11.555, 11.936, 19.785], [-6.555, 6.163, 19.803], [-6.555, 7.605, 19.836], [-7.804, 8.324, 19.831], [-7.805, 9.769, 19.821], [-9.055, 10.492, 19.799], [-9.055, 11.936, 19.774], [-10.306, 12.656, 19.763], [-10.306, 14.101, 19.773], [-4.055, 6.164, 19.812], [-4.056, 7.605, 19.863], [-5.305, 8.326, 19.839], [-5.305, 9.77, 19.835], [-6.554, 10.49, 19.811], [-6.556, 11.934, 19.806], [-7.804, 12.656, 19.77], [-7.804, 14.101, 19.771], [-9.053, 14.822, 19.776], [-9.054, 16.264, 19.797], [-1.878, 5.412, 16.287], [-5.618, 1.072, 16.289], [0.006, -0.003, 16.281], [-3.747, -4.334, 16.283], [-6.559, -3.789, 16.282], [-2.8, 0.545, 16.288], [-8.426, 1.614, 16.289], [-4.682, 5.953, 16.288], [-7.5, -1.087, 16.283], [-3.756, 3.249, 16.288], [-9.371, 4.326, 16.283], [-5.623, 8.66, 16.285], [-0.933, 2.71, 16.463], [-4.681, -1.625, 16.462], [-2.811, 8.114, 16.471], [-6.562, 3.78, 16.461], [-8.748, 0.0, 14.025], [-4.999, 4.329, 14.025], [-6.873, -5.411, 14.025], [-3.124, -1.082, 14.025], [-5.936, -0.541, 14.025], [-2.187, 3.788, 14.025], [-7.811, 4.87, 14.025], [-4.062, 9.199, 14.025], [-6.873, 2.165, 14.025], [-3.124, 6.494, 14.025], [-4.999, -3.247, 14.025], [-1.25, 1.082, 14.025], [-7.811, -2.706, 14.078], [-4.062, 1.623, 14.078], [-9.685, 2.706, 14.078], [-5.936, 7.035, 14.078], [-8.123, 3.247, 11.752], [-4.374, 7.576, 11.752], [-6.249, -2.165, 11.752], [-2.499, 2.165, 11.752], [-5.311, 2.706, 11.752], [-9.06, -1.623, 11.752], [-3.437, -2.706, 11.752], [-7.186, -7.035, 11.752], [-6.249, 5.411, 11.752], [-9.998, 1.082, 11.752], [-4.374, 0.0, 11.752], [-8.123, -4.329, 11.752], [-7.186, 0.541, 11.762], [-3.437, 4.87, 11.762], [-5.311, -4.87, 11.762], [-1.562, -0.541, 11.762], [-3.749, -4.329, 9.48], [0.0, 0.0, 9.48], [-5.624, 1.082, 9.48], [-1.875, 5.411, 9.48], [-4.686, 5.953, 9.48], [-8.436, 1.623, 9.48], [-2.812, 0.541, 9.48], [-6.561, -3.788, 9.48], [-1.875, -2.165, 9.48], [-5.624, -6.494, 9.48], [-3.749, 3.247, 9.48], [-7.498, -1.082, 9.48], [-6.561, 3.788, 9.452], [-2.812, 8.117, 9.452], [-4.686, -1.623, 9.452], [-0.937, 2.706, 9.452], [-3.124, -1.082, 7.233], [-6.873, -5.411, 7.233], [-4.999, 4.329, 7.233], [-8.748, 0.0, 7.233], [-4.062, 9.199, 7.233], [-7.811, 4.87, 7.233], [-2.187, 3.788, 7.233], [-5.936, -0.541, 7.233], [-1.25, 1.082, 7.233], [-4.999, -3.247, 7.233], [-3.124, 6.494, 7.233], [-6.873, 2.165, 7.233], [-5.936, 7.035, 7.0], [-9.685, 2.706, 7.0], [-4.062, 1.623, 7.0], [-7.811, -2.706, 7.0]]}, "structure_after_dft": {"cell_A": [[-3.749, 10.823, 0.0], [-7.498, -8.658, 0.0], [0.0, 0.0, 26.88]], "symbols": ["B", "N", "B", "N", "B", "N", "B", "N", "B", "N", "B", "N", "B", "N", "B", "N", "B", "N", "B", "N", "B", "N", "B", "N", "B", "N", "B", "N", "B", "N", "B", "N", "B", "N", "B", "N", "B", "N", "B", "N", "B", "N", "Pt", "Pt", "Pt", "Pt", "Pt", "Pt", "Pt", "Pt", "Pt", "Pt", "Pt", "Pt", "Sn", "Sn", "Sn", "Sn", "Pt", "Pt", "Pt", "Pt", "Pt", "Pt", "Pt", "Pt", "Pt", "Pt", "Pt", "Pt", "Sn", "Sn", "Sn", "Sn", "Pt", "Pt", "Pt", "Pt", "Pt", "Pt", "Pt", "Pt", "Pt", "Pt", "Pt", "Pt", "Sn", "Sn", "Sn", "Sn", "Pt", "Pt", "Pt", "Pt", "Pt", "Pt", "Pt", "Pt", "Pt", "Pt", "Pt", "Pt", "Sn", "Sn", "Sn", "Sn", "Pt", "Pt", "Pt", "Pt", "Pt", "Pt", "Pt", "Pt", "Pt", "Pt", "Pt", "Pt", "Sn", "Sn", "Sn", "Sn"], "positions_A": [[-10.303, -0.329, 19.853], [-10.303, 1.113, 19.85], [-11.553, 1.834, 19.82], [-11.554, 3.277, 19.833], [-12.803, 3.996, 19.812], [-12.801, 5.44, 19.798], [-14.052, 6.164, 19.78], [-14.051, 7.606, 19.803], [-9.054, 1.836, 19.818], [-9.054, 3.278, 19.844], [-10.303, 3.999, 19.834], [-10.303, 5.442, 19.839], [-11.55, 6.166, 19.832], [-11.553, 7.606, 19.857], [-12.801, 8.327, 19.825], [-12.803, 9.772, 19.84], [-7.808, 4.001, 19.813], [-7.804, 5.443, 19.828], [-9.054, 6.164, 19.829], [-9.054, 7.607, 19.843], [-10.305, 8.328, 19.836], [-10.304, 9.771, 19.82], [-11.553, 10.493, 19.808], [-11.554, 11.936, 19.793], [-6.554, 6.165, 19.824], [-6.554, 7.606, 19.854], [-7.803, 8.324, 19.836], [-7.806, 9.769, 19.8], [-9.056, 10.494, 19.797], [-9.055, 11.936, 19.777], [-10.304, 12.655, 19.768], [-10.304, 14.103, 19.764], [-4.054, 6.164, 19.811], [-4.054, 7.607, 19.844], [-5.306, 8.327, 19.824], [-5.305, 9.77, 19.81], [-6.553, 10.492, 19.789], [-6.555, 11.934, 19.795], [-7.804, 12.656, 19.767], [-7.803, 14.1, 19.773], [-9.05, 14.824, 19.783], [-9.053, 16.265, 19.815], [-1.869, 5.421, 16.293], [-5.614, 1.079, 16.294], [0.008, 0.002, 16.293], [-3.743, -4.332, 16.293], [-6.567, -3.785, 16.293], [-2.81, 0.551, 16.293], [-8.441, 1.624, 16.294], [-4.696, 5.956, 16.293], [-7.493, -1.093, 16.292], [-3.756, 3.244, 16.293], [-9.376, 4.319, 16.294], [-5.626, 8.65, 16.294], [-0.939, 2.715, 16.459], [-4.678, -1.626, 16.46], [-2.813, 8.116, 16.455], [-6.568, 3.78, 16.465], [-8.748, 0.0, 14.021], [-4.999, 4.329, 14.021], [-6.873, -5.411, 14.021], [-3.124, -1.082, 14.021], [-5.936, -0.541, 14.021], [-2.187, 3.788, 14.021], [-7.811, 4.87, 14.021], [-4.062, 9.199, 14.021], [-6.873, 2.165, 14.021], [-3.124, 6.494, 14.021], [-4.999, -3.247, 14.021], [-1.25, 1.082, 14.021], [-7.811, -2.706, 14.089], [-4.062, 1.623, 14.089], [-9.685, 2.706, 14.089], [-5.936, 7.035, 14.089], [-8.123, 3.247, 11.755], [-4.374, 7.576, 11.755], [-6.249, -2.165, 11.755], [-2.499, 2.165, 11.755], [-5.311, 2.706, 11.755], [-9.06, -1.623, 11.755], [-3.437, -2.706, 11.755], [-7.186, -7.035, 11.755], [-6.249, 5.411, 11.755], [-9.998, 1.082, 11.755], [-4.374, 0.0, 11.755], [-8.123, -4.329, 11.755], [-7.186, 0.541, 11.749], [-3.437, 4.87, 11.749], [-5.311, -4.87, 11.749], [-1.562, -0.541, 11.749], [-3.749, -4.329, 9.488], [0.0, 0.0, 9.488], [-5.624, 1.082, 9.488], [-1.875, 5.411, 9.488], [-4.686, 5.953, 9.488], [-8.436, 1.623, 9.488], [-2.812, 0.541, 9.488], [-6.561, -3.788, 9.488], [-1.875, -2.165, 9.488], [-5.624, -6.494, 9.488], [-3.749, 3.247, 9.488], [-7.498, -1.082, 9.488], [-6.561, 3.788, 9.421], [-2.812, 8.117, 9.421], [-4.686, -1.623, 9.421], [-0.937, 2.706, 9.421], [-3.124, -1.082, 7.228], [-6.873, -5.411, 7.228], [-4.999, 4.329, 7.228], [-8.748, 0.0, 7.228], [-4.062, 9.199, 7.228], [-7.811, 4.87, 7.228], [-2.187, 3.788, 7.228], [-5.936, -0.541, 7.228], [-1.25, 1.082, 7.228], [-4.999, -3.247, 7.228], [-3.124, 6.494, 7.228], [-6.873, 2.165, 7.228], [-5.936, 7.035, 7.0], [-9.685, 2.706, 7.0], [-4.062, 1.623, 7.0], [-7.811, -2.706, 7.0]]}}], "notes_on_the_results": {"notes": ["in the first cell, a second start, pressed to 2.2 Å from the contact, found no lower minimum close to it", "in the second cell, a second start, pressed to 2.2 Å from the contact, found no lower minimum close to it"]}, "run_times": ["starting structure from the learned potential PET-MAD, 2 runs (106 to 122 atoms): 57 to 79 s each on 16 vCPUs (Intel Xeon).", "r²SCAN+rVV10 relaxation in our DFT code, 5 runs (106 to 122 atoms): 109 to 3,793 s each on 60 vCPUs (AMD EPYC).", "r²SCAN+rVV10 single point in our DFT code, 2 runs (106 to 122 atoms): 170 to 194 s each on 60 vCPUs (AMD EPYC, Intel Xeon).", "r²SCAN+rVV10 single points on the whole and its two parts in our DFT code, 2 runs (106 to 122 atoms): 138 to 155 s each on 60 vCPUs (AMD EPYC)."]}